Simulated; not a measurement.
{"formula": "YRh2Ge", "space_group": "I4/mmm", "property": "optical response and colour of a metal", "method": {"name": "r²SCAN", "program": "dft", "known_error": "In our tests on 21 metals, its reflectance near 633 nm missed the measured one by 4 percentage points in the median, but by 19 to 28 in copper, TiN and AuAl₂, and in an earlier test by 38 in VN."}, "notes": ["The spectrum is that of independent particles, without local fields or spin–orbit coupling. The free electrons' damping isn't calculated, but taken as 0.1 eV. The transitions between bands are smeared by 0.1 eV, and their lifetimes, which would smooth peaks and dips, are left out.", "A reflectance is a flat surface's at normal incidence, and the colour is that of its mirror reflection in daylight. They and ε are means over polarisations. The film is free-standing and has that mean ε, and the sunlight is AM1.5G. The sphere is far smaller than the wavelength, and a value for a range is a mean over photon energy. The dip is the lowest clear local minimum from 390 to 750 nm, and its place is only rough.", "The lowest plasmon is taken as the first energy at which ε₁ rises through zero with an ε₂ under 2, or under 5 if that zero is sharp. The strongest peak of energy loss can lie far higher. Over 8 eV ε₁ often grazes zero, so the plasmon can be many eV wide, and another zero could have counted. Its energy hasn't been tested against measurement."], "caution": "The crystal's structure or ground state is in some doubt; see the notes after the results.", "values": {"unscreened_plasma_energy_of_free_electrons_eV": 4.78, "least_unscreened_plasma_energy_over_polarisations_eV": 2.32, "polarisation_of_plasmon_and_onset": "along c", "lowest_plasmon_eV": 14.36, "interband_onset_eV": null, "reflectance_percent": {"450 nm": 47, "550 nm": 51, "633 nm": 53, "650 nm": 53}, "permittivity_at_633_nm": {"ε1": 7.8, "ε2": 21}, "dip_in_reflectance": {"wavelength_nm": 480, "reflectance_percent": 47}, "interband_ε2": {"0.5 eV": 18, "0.75 eV": 15, "1 eV": 15, "1.25 eV": 18, "1.5 eV": 19, "2 eV": 21, "3 eV": 17, "5 eV": 10}, "colour_CIELAB": {"L*": 77, "a*": 1, "b*": 4, "C*": 4}, "sunlight_absorbed_by_an_opaque_piece_percent": 45, "daylight_through_a_10_nm_film_percent": 22, "width_of_hyperbolic_range_eV": 0.07, "absorption_of_a_small_sphere_in_water_um2_per_um3": {"400 to 700 nm": 13, "700 to 1350 nm": 4.4}, "mean_interband_ε2_from_800_to_2500_nm": 17}, "structure": {"cell": {"a": 4.323, "c": 7.075}, "sites": [["Y", "2a", 0, 0, 0], ["Rh", "4d", 0, 0.5, 0.25], ["Ge", "2b", 0, 0, 0.5]], "relaxed_in": "r²SCAN", "starting_structure": "a guess, made by putting other elements into a known structure and scaling its cell"}, "ground_state": {"method": "r²SCAN", "program": "dft", "energy_above_hull_meV_per_atom": 197, "magnetic_order": "none", "kind_of_order_is_decided_in_this_method": false}, "notes_on_the_results": {"notes": ["The free electrons' plasma energy is 4.78 eV (2.3 across c and 7.6 along c). The plasmon is given for light polarised along c, where the crystal conducts best. That polarisation's ε₁ first rises through zero at 2.31 eV, but with an ε₂ of 11 that is too damped to count as a plasmon. The lowest zero that is sharp, or has little loss, is the plasmon at 14.36 eV.", "Up to 8 eV, the mean ε₂ of the transitions between bands has local peaks of 22 at 2.1 eV and 11 at 6.4 eV. For light polarised along c, the ε₂ of the transitions between bands is already over 1 at 0.3 eV, the lowest energy that is looked at, so no onset is given. A clear window, in which it stays under 1 just above the plasmon, is looked for only where the plasmon lies under 5 eV.", "At 633 nm, by axis, ε is 14 + 26i across c and −4.3 + 12i along c.", "Between 0.5 and 5 eV, a small sphere of it in water absorbs with its most prominent peak at 4.12 eV, where its cross-section for each volume is 44 μm² per μm³ and ε is −1.1 + 6.7i for the polarisation that absorbs most. The sphere's plasmon needs ε₁ near −3.5 and a small ε₂.", "From 1.09 eV to 1.16 eV the crystal is hyperbolic: ε₁ is negative for one polarisation and positive for another, and in both larger in size than ε₂. The loss matters least at 1.12 eV, where ε is 20 + 19i across c and −26 + 14i along c. Its lower end is set by the positive ε₁, and just beyond it ε is 19 + 19i across c. Its upper end is set by the positive ε₁, and just beyond it ε is 20 + 20i across c.", "The remaining notes are on the crystal's structure and ground state.", "The crystal's relaxation began in space group Fm-3m with 4 atoms in the primitive cell, and didn't keep that symmetry.", "The crystal lies 197 meV per atom above another structure of this formula, one from the Materials Project in space group P6_3/mmc.", "A rougher run with a net moment of 1 μB held in the primitive cell lay 6.3 meV per atom lower, so a state with moments probably lies lower."]}, "run_times": {"this_property": ["r²SCAN single point with independent-particle optics (4 atoms, 864 k-points, 67 bands, k·p interpolation between the k-points): 41 s on 4 vCPUs (AMD EPYC)."]}}